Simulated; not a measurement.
{"formula": "BaBiSbO6", "space_group": "P-31c", "property": "phonon spectrum", "method": {"name": "harmonic phonons by finite displacements in r²SCAN", "program": "The DFT code for the forces and phonopy 4.13 for the interpolation, with our own scripts for the force constants and sums", "known_error": "In our tests of r²SCAN on insulators without moments, the highest optical frequency at Γ, without any longitudinal shift, was typically 1.3% from the measured one (91 crystals) and the entropy at 298 K 1.2% (62), with nine in ten within about 6 and 4%, but one soft polar mode was 30% too low."}, "notes": ["The force constants are from frozen waves at 4 distinct wavevectors, on a superlattice that is at least 10 Å across.", "The LO–TO splitting is from Born charges and ε∞ found by perturbation theory with r²SCAN.", "The sums over the modes are given whether or not the crystal survives to each temperature, and leave out anharmonicity and thermal expansion.", "An instability between the calculated wavevectors could be missed, as could a weak one to a uniform strain.", "The Debye temperature is that of a Debye spectrum with the same mean frequency, and can lie far from the usual one, which rests on the sound waves.", "The dispersion's lines are in the reciprocal axes of the conventional cell, and run from Γ up to the wave that doubles the primitive cell. A point with * is interpolated, which is least sure for the lowest branches, and can make a real mode imaginary. At ζ = 0 the longitudinal modes have their shift for that direction.", "The vibrations are calculated without spin–orbit coupling, which can shift them with such heavy atoms.", "The remaining notes are on the crystal's structure and ground state.", "The gap in r²SCAN is typically 20 to 30% too narrow, by our tests."], "values": {"has_imaginary_modes": false, "highest_frequency_cm-1": 645, "optical_frequencies_at_gamma_cm-1": [49, 49, 75, 75, 75, 88, 88, 105, 120, 120, 140, 168, 168, 179, 179, 229, 237, 246, 248, 248, 251, 251, 259, 280, 280, 284, 284, 451, 451, 456, 456, 473, 473, 482, 482, 504, 504, 509, 509, 519, 550, 568, 588, 589, 608, 608, 613, 613, 626, 639, 640], "frequencies_at_zone_boundary_cm-1": {"A": [31, 31, 31, 31, 51, 51, 83, 83, 83, 83, 119, 119, 144, 144, 173, 173, 173, 173, 232, 232, 249, 249, 249, 249, 254, 254, 282, 282, 282, 282, 453, 453, 453, 453, 479, 479, 479, 479, 506, 506, 506, 506, 551, 551, 589, 589, 611, 611, 611, 611, 626, 626, 639, 639], "M": [33, 48, 52, 61, 76, 78, 85, 92, 97, 98, 108, 110, 152, 160, 175, 177, 182, 188, 207, 209, 219, 221, 223, 227, 237, 241, 298, 301, 328, 333, 453, 453, 462, 463, 485, 491, 502, 513, 523, 533, 537, 539, 547, 554, 568, 571, 594, 595, 609, 610, 624, 625, 644, 644], "L": [48, 48, 57, 57, 68, 68, 92, 92, 102, 102, 104, 104, 156, 156, 175, 175, 186, 186, 209, 209, 219, 219, 226, 226, 238, 238, 299, 299, 331, 331, 453, 453, 462, 462, 488, 488, 511, 511, 527, 527, 534, 534, 549, 549, 572, 572, 594, 594, 610, 610, 624, 624, 644, 644]}, "dispersion_cm-1": {"(ζ, 0, 0)": {"ζ = 0": [0, 0, 0, 49, 49, 75, 75, 75, 88, 100, 105, 120, 120, 140, 168, 169, 179, 179, 229, 237, 246, 248, 251, 251, 259, 259, 280, 284, 284, 312, 451, 452, 456, 456, 473, 482, 482, 500, 504, 509, 509, 519, 550, 568, 588, 589, 591, 608, 613, 613, 626, 636, 639, 640], "ζ = 1/4*": [32, 39, 47, 59, 73, 74, 82, 87, 88, 103, 103, 117, 118, 128, 175, 175, 176, 184, 224, 228, 229, 237, 240, 245, 246, 249, 288, 292, 318, 321, 453, 454, 459, 463, 482, 484, 501, 503, 513, 514, 521, 533, 547, 562, 582, 583, 592, 594, 611, 612, 626, 629, 641, 644], "ζ = 1/2": [33, 48, 52, 61, 76, 78, 85, 92, 97, 98, 108, 110, 152, 160, 175, 177, 182, 188, 207, 209, 219, 221, 223, 227, 237, 241, 298, 301, 328, 333, 453, 453, 462, 463, 485, 491, 502, 513, 523, 533, 537, 539, 547, 554, 568, 571, 594, 595, 609, 610, 624, 625, 644, 644]}, "(ζ, ζ, 0)": {"ζ = 0": [0, 0, 0, 49, 49, 75, 75, 75, 88, 100, 105, 120, 120, 140, 168, 169, 179, 179, 229, 237, 246, 248, 251, 251, 259, 259, 280, 284, 284, 312, 451, 452, 456, 456, 473, 482, 482, 500, 504, 509, 509, 519, 550, 568, 588, 589, 591, 608, 613, 613, 626, 636, 639, 640], "ζ = 1/3*": [57, 57, 65, 65, 90, 90, 92, 95, 95, 96, 102, 103, 154, 154, 175, 176, 177, 177, 200, 200, 211, 211, 243, 243, 245, 251, 279, 279, 337, 343, 439, 441, 478, 478, 486, 493, 517, 517, 518, 535, 535, 539, 544, 544, 571, 571, 595, 595, 610, 610, 618, 624, 644, 644], "ζ = 1/2": [33, 48, 52, 61, 76, 78, 85, 92, 97, 98, 108, 110, 152, 160, 175, 177, 182, 188, 207, 209, 219, 221, 223, 227, 237, 241, 298, 301, 328, 333, 453, 453, 462, 463, 485, 491, 502, 513, 523, 533, 537, 539, 547, 554, 568, 571, 594, 595, 609, 610, 624, 625, 644, 644]}, "(0, 0, ζ)": {"ζ = 0": [0, 0, 0, 49, 49, 75, 75, 75, 88, 88, 120, 120, 140, 145, 168, 168, 179, 179, 232, 237, 246, 248, 248, 251, 251, 259, 280, 280, 284, 284, 451, 451, 456, 456, 473, 473, 482, 482, 504, 504, 509, 509, 550, 552, 588, 589, 608, 608, 613, 613, 626, 626, 639, 640], "ζ = 1/4*": [16, 16, 27, 44, 44, 69, 78, 78, 87, 87, 119, 120, 141, 145, 169, 169, 177, 177, 232, 235, 248, 248, 249, 251, 251, 258, 280, 280, 283, 283, 452, 452, 455, 455, 475, 475, 481, 481, 505, 505, 509, 509, 550, 552, 588, 589, 609, 609, 612, 612, 626, 626, 639, 640], "ζ = 1/2": [31, 31, 31, 31, 51, 51, 83, 83, 83, 83, 119, 119, 144, 144, 173, 173, 173, 173, 232, 232, 249, 249, 249, 249, 254, 254, 282, 282, 282, 282, 453, 453, 453, 453, 479, 479, 479, 479, 506, 506, 506, 506, 551, 551, 589, 589, 611, 611, 611, 611, 626, 626, 639, 639]}}, "density_of_states": {"bin_width_cm-1": 40, "percent_of_modes": [1, 10, 11, 3, 8, 10, 5, 4, 3, 0, 0, 8, 10, 8, 7, 8, 3]}, "mean_frequency_cm-1": 336, "mean_frequency_by_element_cm-1": {"Ba": 89, "Bi": 157, "Sb": 228, "O": 424}, "debye_temperature_of_the_mean_frequency_K": 644, "widest_gap_cm-1": 95, "branch_groups": [{"branches": 14, "range_cm-1": [0, 160], "kinetic_energy_percent": {"Ba": 41, "Bi": 29, "Sb": 17, "O": 13}}, {"branches": 4, "range_cm-1": [168, 189], "kinetic_energy_percent": {"O": 83}}, {"branches": 8, "range_cm-1": [198, 259], "kinetic_energy_percent": {"O": 66, "Sb": 19, "Bi": 13}}, {"branches": 4, "range_cm-1": [279, 343], "kinetic_energy_percent": {"O": 73, "Sb": 22}}, {"branches": 24, "range_cm-1": [438, 645], "kinetic_energy_percent": {"O": 95}}], "zero_point_energy_meV_per_atom": 62.4, "vibrational_free_energy_meV_per_atom": {"50 K": 62, "100 K": 59, "200 K": 47, "298 K": 28, "600 K": -69, "1000 K": -253}, "vibrational_entropy_J_per_K_mol_atoms": {"50 K": 2.7, "100 K": 7.3, "200 K": 15.7, "298 K": 22.7, "600 K": 37.9, "1000 K": 50.0}, "isochoric_heat_capacity_J_per_K_mol_atoms": {"50 K": 4.5, "100 K": 9.1, "200 K": 15.6, "298 K": 19.4, "600 K": 23.2, "1000 K": 24.3}, "isochoric_specific_heat_at_298_K_J_per_g_K": 0.309, "mean_on_site_force_constant_N_per_m": {"Ba": 78, "Bi": 491, "Sb": 550, "O": 198}, "rms_displacement_along_one_axis_at_298_K_Å": {"Ba": 0.1, "Bi": 0.078, "Sb": 0.077, "O": 0.102}, "rms_displacement_along_one_axis_at_0_K_Å": {"Ba": 0.04, "Bi": 0.029, "Sb": 0.032, "O": 0.059}, "rms_displacement_by_axis_at_298_K_Å": {"Ba": {"c": 0.083, "perpendicular to c": 0.108}, "Bi": {"c": 0.091, "perpendicular to c": 0.07}, "Sb": {"c": 0.09, "perpendicular to c": 0.07}, "O": {"c": 0.106, "perpendicular to c": 0.1}}}, "structure": {"cell": {"a": 5.469, "c": 11.574}, "sites": [["Ba", "2b", 0, 0, 0], ["Bi", "2c", "1/3", "2/3", 0.25], ["Sb", "2d", "2/3", "1/3", 0.25], ["O", "12i", 0.0149, 0.39, 0.6507]], "relaxed_in": "r²SCAN", "starting_structure": "a calculated one from the Alexandria database"}, "ground_state": {"method": "r²SCAN", "program": "dft", "energy_above_hull_meV_per_atom": 3, "magnetic_order": "none"}, "notes_on_the_results": {"notes": ["The optical frequencies at Γ are without the shift of the longitudinal modes, which takes none above the highest.", "The zone's boundary is listed only where a wave doubles the cell. The softest mode there has 40% of its kinetic energy on Bi, 23% on Sb, 20% on Ba and 18% on O, and moves the atoms mostly perpendicular to c."]}, "run_times": {"this_property": ["r²SCAN single point (18 atoms, 96 k-points): 21 s on 4 vCPUs (AMD EPYC).", "r²SCAN single point, 47 runs: from 12 s (18 atoms, 96 k-points) to 48 s (36 atoms, 48 k-points) on 16 vCPUs (AMD EPYC), summing to 20 min.", "r²SCAN DFPT permittivity and Born charges with their ground state (18 atoms, 75 k-points, further k-points of its own for the field's response): 16 s on 16 vCPUs (AMD EPYC).", "phonopy, phonon spectrum and thermal properties from given force constants (18 atoms): 4 s on 4 vCPUs (AMD EPYC).", "phonopy, phonon density of states from given force constants (18 atoms): 2 s on 4 vCPUs (AMD EPYC).", "phonopy, phonon dispersion from given force constants (18 atoms): 1 s on 4 vCPUs (AMD EPYC).", "Together these used 5.3 vCPU-hours."]}}